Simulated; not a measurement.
{"formula": "Li3YbSb2", "space_group": "P-3m1", "property": "relaxed structure and formation energy", "method": {"name": "r²SCAN", "program": "our DFT code", "known_error": "On compounds other than oxides and halides in our tests, it missed measured formation enthalpies by 0.06 eV per atom and volumes by 1.6% on average. Its competing phases and elements may have used any of our builds. Put on one zero, their energies agreed within 0.13 meV per atom in nine of ten, but about one magnetic run in fifty ended in another state."}, "notes": ["A learned potential took the relaxation's first steps, and DFT finished it. No distortion of lower symmetry was looked for, except any that an order of spins or orbitals brings, so the crystal may be unstable against one.", "The values with spin–orbit coupling rest on a further run, with no atom moved and the spins started along c. All the others leave it out. In our tests on six compounds, our DFT code and VASP differed by 0.01 eV per atom on average in the coupling's effect on the formation energy.", "The hull is built from a list of measured and predicted phases of these elements, in the same method. Most of those were relaxed by a learned potential and then loosely by DFT, which in a few left the potential's cell as it was.", "The states at the Fermi level are averaged over about 0.1 eV.", "A label such as Li1 counts that element's sites, in the structure's order.", "The formation energy is relative to bcc Li, fcc Yb and rhombohedral Sb.", "Our list of phases has no other structure of this formula, so none was compared.", "r²SCAN binds trivalent Yb too weakly, by about 0.6 eV for each Yb atom beyond its usual error, and divalent YbCl₂ by 0.4, in our tests against measurement. It also puts Yb's filled 4f levels too high, which narrows the gap of a compound of divalent Yb or closes it.", "r²SCAN can give a metal moments that are too large, or that the real one lacks, and can choose the wrong order."], "caution": "Some of these results are doubtful; see the notes after them.", "values": {"formation_energy_eV_per_atom": -0.889, "energy_above_hull_meV_per_atom": 0, "cohesive_energy_eV_per_atom": 2.86, "band_gap_eV": 0.0, "states_at_fermi_level_per_eV_per_atom": 0.73, "unenhanced_sommerfeld_coefficient_mJ_per_K2_per_mol_of_atoms": 1.72, "density_g_per_cm3": 5.66, "volume_Å3_per_atom": 21.37, "magnetic_order": "antiferromagnetic", "kind_of_order_is_decided_in_this_method": false, "net_moment_μB_per_formula_unit": 0.0, "formation_energy_with_spin_orbit_eV_per_atom": -0.9, "band_gap_with_spin_orbit_eV": 0.0, "states_at_fermi_level_with_spin_orbit_per_eV_per_atom": 0.9, "dimensions_of_bonding": 3, "is_polar": false, "nearest_neighbours_Å": {"Li–Sb": 2.73, "Li–Li": 2.86, "Yb–Sb": 3.17}, "neighbours": {"Li1": "6 Li at 2.86 Å, 6 Sb at 3.19 Å and 2 Yb at 3.54 Å", "Li2": "4 Sb (3 at 2.73 and 1 at 2.89 Å), 3 Li at 2.86 Å and 3 Yb at 3.60 Å [3 more Li at 3.43 Å]", "Yb": "6 Sb at 3.17 Å and 8 Li (2 at 3.54 and 6 at 3.60 Å)", "Sb": "7 Li (3 at 2.73, 1 at 2.89 and 3 at 3.19 Å) and 3 Yb at 3.17 Å"}, "lowest_mixture_of_other_formulas": [{"formula": "Li7Yb4Sb6", "space_group": "C2/m", "share_of_atoms": 0.708, "formation_energy_eV_per_atom": -0.958, "structure_is_by_analogy": true}, {"formula": "Li3Sb", "space_group": "P6_3/mmc", "share_of_atoms": 0.167, "formation_energy_eV_per_atom": -0.742, "structure_is_from": "the Materials Project"}, {"formula": "Li2Sb", "space_group": "P-62c", "share_of_atoms": 0.125, "formation_energy_eV_per_atom": -0.666, "structure_is_from": "the Materials Project"}], "energy_above_that_mixture_meV_per_atom": -3}, "structure": {"cell": {"a": 4.574, "c": 7.078}, "sites": [["Li", "1a", 0, 0, 0], ["Li", "2d", "1/3", "2/3", 0.1549], ["Yb", "1b", 0, 0, 0.5], ["Sb", "2d", "1/3", "2/3", 0.7473]], "relaxed_in": "r²SCAN", "before_relaxation": {"source": "a calculated one from the Alexandria database", "space_group": "P-3m1", "cell": {"a": 4.668, "c": 7.036}, "sites": [["Li", "1a", 0, 0, 0], ["Li", "2d", "1/3", "2/3", 0.167], ["Yb", "1b", 0, 0, 0.5], ["Sb", "2d", "1/3", "2/3", 0.7537]]}}, "notes_on_the_results": {"notes": ["The relaxed crystal is itself among the listed phases, one built by analogy with a form of Li₃HoSb₂.", "The magnetic order is undecided, since the lowest states are too close to rank with confidence.", "Spin–orbit coupling's change in the states at the Fermi level is so large that it may come from a sharp peak in the density of states, and is then unreliable."]}, "run_times": {"relaxation_and_ground_state": ["The learned potential PET-MAD, first guess at the structure, which DFT may not use (6 atoms): 16 s on 4 vCPUs (AMD EPYC).", "Our DFT code, r²SCAN single point, 6 runs: from 5 s (6 atoms, 288 k-points, light settings) to 19 s (6 atoms, 847 k-points, spin-polarised) on 4 vCPUs (Intel Xeon), summing to 79 s.", "Our DFT code, r²SCAN single point, 3 runs (12 atoms, spin-polarised): from 4 s (144 k-points, light settings) to 38 s (486 k-points) on 16 vCPUs, summing to 56 s.", "Our DFT code, r²SCAN relaxation (6 atoms, 320 k-points, spin-polarised, 6 steps): 10 s on 16 vCPUs (Intel Xeon).", "Our DFT code, r²SCAN single point with band energies (12 atoms, 486 k-points, bands at 270 k-points, spin-polarised): 93 s on 16 vCPUs (Intel Xeon).", "Our DFT code, r²SCAN single point with density of states (12 atoms, 64 k-points, 512-point k-mesh for the density of states, spin-polarised): 17 s on 16 vCPUs (Intel Xeon).", "Our DFT code, r²SCAN+SOC single point with density of states (12 atoms, 64 k-points, 512-point k-mesh for the density of states): 15 min on 16 vCPUs (Intel Xeon).", "Together these used 4.9 vCPU-hours."]}}